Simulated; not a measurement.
{"formula": "La5Sn3N", "space_group": "P6_3/mcm", "property": "orbital make-up of the electronic states", "method": {"name": "r²SCAN, with Löwdin's projections of the states", "program": "our DFT code", "known_error": "In our tests on 61 crystals, our DFT code and VASP agreed within 0.05 eV on a centre and 1 point on a share nine times in ten, but another choice of orbitals often changes a share by 10 to 60% of itself, and typically moves a centre by 0.1 eV, or by 0.3 for an early metal's d and 0.7 for a metal's p."}, "notes": ["Our DFT code projects the states on free atoms' orbitals, made orthogonal by Löwdin's method, and our own script averages over energy, so counts and shares are approximate.", "A shell's centre is the mean energy of the middle 80% of its filled states, over all its element's atoms, and its marks are the means around their 10% and 90% points. Its count includes its share of the bonds, so a formally empty shell has one too.", "What a shell has below the lowest energy that is counted, as in the 2s bands of N, O and F, is left out, so its count can be short.", "Energies are from the Fermi level, and states are counted down to −12 eV, or −17 for Sn 5s. A shell may have gaps between its marks, so its centre is a mean and needn't be a level. Weight in a distant band can pull a mark far out, and the centre too.", "Densities of states are of both spins, and are converged to about 5%, except beside narrow peaks and in dips. Those at the Fermi level are averaged over about 0.1 eV, so beside a steep edge they take in its tail.", "The rest of the states lies in shells that aren't named, such as most elements' outer s, or in no orbital, as between the atoms. Most metals' empty p shells aren't projected on, so their neighbours' counts and shares take in part of that weight.", "The d shell of La is wide enough to take in part of the neighbours' states, so its weight in the filled states and at the Fermi level can be too high.", "The f shell of La is empty in the free atom, so its count is mixed in from other states, and its weight in the filled states and at the Fermi level depends much on the projection.", "These states are calculated without spin–orbit coupling, which would split Sn 5p."], "values": {"filled_shells": {"La 5d": {"electrons_per_atom": 1.9, "centre_eV": -1.68, "lower_mark_eV": -5.1, "upper_mark_eV": -0.3}, "La 4f": {"electrons_per_atom": 0.2, "centre_eV": -1.22, "lower_mark_eV": -3.3, "upper_mark_eV": -0.2}, "Sn 5s": {"electrons_per_atom": 1.4, "centre_eV": -6.64, "lower_mark_eV": -7.1, "upper_mark_eV": -5.5}, "Sn 5p": {"electrons_per_atom": 3.0, "centre_eV": -1.24, "lower_mark_eV": -2.4, "upper_mark_eV": -0.3}, "N 2p": {"electrons_per_atom": 4.0, "centre_eV": -2.62, "lower_mark_eV": -3.0, "upper_mark_eV": -1.6}}, "states_at_the_fermi_level_per_eV_per_atom": 0.24, "mean_states_per_eV_per_atom_in_ranges_from_the_fermi_level": {"−1.5 to 0 eV": 0.84, "−0.3 to 0 eV": 0.78, "0 to 0.3 eV": 0.27, "0 to 1.5 eV": 0.67}, "shares_at_the_fermi_level_percent": {"La 5d": 62, "Sn 5p": 27, "La 4f": 5, "N 2p": 1, "Sn 5s": 1, "the rest": 5}, "states_at_the_fermi_level_per_eV_per_atom_of_its_element": {"La 5d": 0.27, "La 4f": 0.02, "Sn 5s": 0.004, "Sn 5p": 0.2, "N 2p": 0.026}}, "structure": {"cell": {"a": 9.44, "c": 6.929}, "sites": [["La", "4d", "1/3", "2/3", 0], ["La", "6g", 0.2145, 0, 0.25], ["Sn", "6g", 0.5953, 0, 0.25], ["N", "2b", 0, 0, 0]], "relaxed_in": "r²SCAN", "starting_structure": "a calculated one from the Alexandria database"}, "ground_state": {"method": "r²SCAN", "program": "our DFT code", "energy_above_hull_meV_per_atom": 8, "magnetic_order": "none"}, "notes_on_the_results": {"notes": ["Within 1.5 eV of the Fermi level the density of states, per eV and atom and averaged over about 0.1 eV, is highest (1.39) at −0.30 eV. It stays above half of that from −0.62 to −0.12 eV. Within 1.5 eV of the Fermi level it is lowest (0.22) at +0.05 eV."]}, "run_times": {"this_property": ["Our DFT code, r²SCAN single point with density of states (18 atoms, 5×5×5 k-mesh, 640-point k-mesh for the density of states): 38 s on 16 vCPUs (AMD EPYC)."]}}